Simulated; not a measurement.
{"formula": "Cs3As2Cl9", "space_group": "P-3m1", "property": "spin–orbit splittings at the band edges", "method": {"name": "r²SCAN with spin–orbit coupling", "program": "dft", "known_error": "In our tests on 11 semiconductors with no atom heavier than tellurium, r²SCAN's split-off energies were typically 5% under the measured ones (in Carrier and Wei, arXiv:cond-mat/0403409), while its gaps are usually too narrow, and its spin splittings have had only one test against measurement (Sakano et al., arXiv:1205.3005)."}, "notes": ["The bands, and so the gap, were made self-consistent with spin–orbit coupling, with no atom moved.", "The crystal has an inversion, which with time reversal keeps every level twofold, so no band's spins are split.", "The remaining notes are on the crystal's structure and ground state.", "The gap of a halide in r²SCAN+rVV10 is typically 25 to 35% too narrow, by our tests."], "values": {"r²SCAN_gap_without_the_coupling_eV": 2.67, "r²SCAN_gap_with_the_coupling_eV": 2.65, "valence_top_at": "Γ", "conduction_bottom_at": "Γ", "valence_spin_splitting_meV": 0, "valence_spin_splitting_coefficient_α_eV_Å": 0, "conduction_spin_splitting_meV": 0, "conduction_spin_splitting_coefficient_α_eV_Å": 0}, "structure": {"cell": {"a": 7.311, "c": 8.918}, "sites": [["Cs", "1a", 0, 0, 0], ["Cs", "2d", "1/3", "2/3", 0.3239], ["As", "2d", "1/3", "2/3", 0.8124], ["Cl", "3e", 0.5, 0, 0], ["Cl", "6i", 0.1782, 0.8218, 0.6697]], "relaxed_in": "r²SCAN+rVV10", "starting_structure": "a calculated one from the Materials Project"}, "ground_state": {"method": "r²SCAN+rVV10", "program": "dft", "energy_above_hull_meV_per_atom": 0, "magnetic_order": "none"}, "notes_on_the_results": {"notes": ["Without the coupling, neither edge is a threefold level that lies clear of the other bands, so no split-off energy is given.", "The remaining notes are on the crystal's structure and ground state.", "The crystal's relaxation began in space group P321 with 14 atoms in the primitive cell, and ended within 0.03 Å of the higher symmetry of space group P-3m1."]}, "run_times": {"this_property": ["r²SCAN single point, 2 runs (14 atoms): 10 s (36 k-points) and 11 s (5×5×5 k-mesh) on 4 vCPUs (AMD EPYC).", "r²SCAN single point with band energies, 3 runs (14 atoms, 36 k-points): from 10 s (bands at 14 k-points) to 18 s (bands at 24 k-points) on 4 vCPUs (AMD EPYC), summing to 38 s.", "r²SCAN+SOC single point with band energies (14 atoms, 36 k-points, with a search for the band edges over many further k-points): 14 s on 16 vCPUs (AMD EPYC).", "Together these used 7.7 vCPU-minutes."]}}